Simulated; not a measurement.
{"formula": "BaSr7MnFe7O24", "space_group": "R3m", "property": "electric field gradients and quadrupole couplings", "method": {"name": "r²SCAN+U (U = 1.7 eV on Mn and 2.5 eV on Fe)", "program": "dft", "known_error": "In our tests on 74 crystals, none a known magnet or with a U, 83 quadrupole couplings lay typically 10% from the measured ones, but small ones can be far off, and in four salts with nearly degenerate d orbitals Fe's Mössbauer splittings were mostly 1.6 to 3 times too large."}, "notes": ["The gradients are for atoms at rest. Vzz is the tensor's principal value of largest size. A coupling is the size of eQVzz/h, for the isotope's tabulated quadrupole moment Q (Stone, IAEA, INDC(NDS)-0833, 2021). A site's number counts its element's sites in the structure's order.", "The gradients are those of the magnetic state, whose order, uneven filling of the orbitals or slight distortion can give a site a gradient or an asymmetry that the structure's symmetry forbids. Where it makes a site's atoms differ, the largest is given. An NQR line leaves out the hyperfine field of that order, which would split it.", "The remaining notes are on the crystal's structure and ground state.", "r²SCAN+U can choose the wrong magnetic order, or give one to a crystal that really has none."], "caution": "Some of these results are doubtful; see the notes after them.", "values": {"sites": {"Ba": {"Vzz_1e21_V_per_m2": -0.23, "asymmetry": 0.0, "isotope": "137Ba", "quadrupole_coupling_size_MHz": 1.31, "highest_NQR_line_MHz": 0.656}, "Sr1": {"Vzz_1e21_V_per_m2": -0.22, "asymmetry": 0.0, "isotope": "87Sr", "quadrupole_coupling_size_MHz": 1.61, "highest_NQR_line_MHz": 0.268}, "Sr2": {"Vzz_1e21_V_per_m2": 1.03, "asymmetry": 0.26, "isotope": "87Sr", "quadrupole_coupling_size_MHz": 7.56, "highest_NQR_line_MHz": 1.25}, "Sr3": {"Vzz_1e21_V_per_m2": 0.5, "asymmetry": 0.42, "isotope": "87Sr", "quadrupole_coupling_size_MHz": 3.69, "highest_NQR_line_MHz": 0.606}, "Mn": {"Vzz_1e21_V_per_m2": 0.15, "asymmetry": 0.0, "Vzz_axis": "along c", "isotope": "55Mn", "quadrupole_coupling_size_MHz": 1.22, "highest_NQR_line_MHz": 0.366}, "Fe1": {"Vzz_1e21_V_per_m2": 0.11, "asymmetry": 0.0}, "Fe2": {"Vzz_1e21_V_per_m2": 0.84, "asymmetry": 0.11}, "Fe3": {"Vzz_1e21_V_per_m2": -1.41, "asymmetry": 0.1}, "O1": {"Vzz_1e21_V_per_m2": 11.9, "asymmetry": 0.04, "isotope": "17O", "quadrupole_coupling_size_MHz": 7.35, "highest_NQR_line_MHz": 2.2}, "O2": {"Vzz_1e21_V_per_m2": 13.7, "asymmetry": 0.01, "isotope": "17O", "quadrupole_coupling_size_MHz": 8.48, "highest_NQR_line_MHz": 2.54}, "O3": {"Vzz_1e21_V_per_m2": 13.4, "asymmetry": 0.03, "isotope": "17O", "quadrupole_coupling_size_MHz": 8.29, "highest_NQR_line_MHz": 2.49}, "O4": {"Vzz_1e21_V_per_m2": 12.0, "asymmetry": 0.01, "isotope": "17O", "quadrupole_coupling_size_MHz": 7.41, "highest_NQR_line_MHz": 2.22}, "O5": {"Vzz_1e21_V_per_m2": 13.2, "asymmetry": 0.04, "isotope": "17O", "quadrupole_coupling_size_MHz": 8.19, "highest_NQR_line_MHz": 2.46}, "O6": {"Vzz_1e21_V_per_m2": 12.9, "asymmetry": 0.05, "isotope": "17O", "quadrupole_coupling_size_MHz": 7.98, "highest_NQR_line_MHz": 2.39}}}, "structure": {"cell": {"a": 10.92, "c": 13.374}, "sites": [["Ba", "3a", 0, 0, 0.0001], ["Sr", "3a", 0, 0, 0.4991], ["Sr", "9b", 0.1663, 0.8337, 0.3329], ["Sr", "9b", 0.167, 0.833, 0.8333], ["Mn", "3a", 0, 0, 0.2508], ["Fe", "3a", 0, 0, 0.7486], ["Fe", "9b", 0.1658, 0.8342, 0.5827], ["Fe", "9b", 0.1674, 0.8326, 0.0835], ["O", "9b", 0.0843, 0.9157, 0.1695], ["O", "9b", 0.0829, 0.9171, 0.6657], ["O", "9b", 0.2487, 0.7513, 0.4972], ["O", "9b", 0.2507, 0.7493, 1.0001], ["O", "18c", 0.0016, 0.2497, 0.5005], ["O", "18c", 0.0803, 0.4119, 0.6657]], "relaxed_in": "r²SCAN+U (U = 1.7 eV on Mn and 2.5 eV on Fe)", "starting_structure": "a calculated one from the Materials Project"}, "ground_state": {"method": "r²SCAN+U", "program": "dft", "energy_above_hull_meV_per_atom": 16, "magnetic_order": "ferromagnetic"}, "notes_on_the_results": {"notes": ["At Mn, a coarser mesh of k-points changes the gradient by 6%.", "By Löwdin's projections, Mn's d orbitals hold 4.99 electrons, and dxy + dx²−y² − (dxz + dyz)/2 − dz² is −0.01, with z along the axis of Vzz. These counts move charge from anions to cations, so they compare only between sites with like neighbours, and to about 0.03 electron. A positive imbalance makes Vzz more positive, but uneven p orbitals, which aren't counted, often outweigh it.", "At Ba, Sr1, Sr2, Sr3, Fe1, Fe2, Fe3, O1, O2, O3, O4, O5 and O6, a coarser mesh of k-points may change the gradient by up to a quarter, or by 0.04 × 10²¹ V/m² where it is small.", "The remaining notes are on the crystal's structure and ground state.", "The electrons with a U may settle in several states, and this is the lowest that a search found in this cell.", "The crystal comes out as a metal with its U, which suits insulators: a U favours moments, and an order of charges or orbitals that would open a gap can be missed."]}, "run_times": {"this_property": ["r²SCAN+U single point with electric field gradients, 2 runs (40 atoms, spin-polarised): 86 s (108 k-points) and 4.3 min (256 k-points) on 16 vCPUs (AMD EPYC).", "r²SCAN+U single point (40 atoms, 256 k-points, spin-polarised): 4.1 min on 16 vCPUs (AMD EPYC).", "Together these used 2.6 vCPU-hours."]}}